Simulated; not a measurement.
{"formula": "Hf2IrGe2", "space_group": "P4/mbm", "property": "relaxed structure and formation energy", "method": {"name": "r²SCAN", "program": "dft", "known_error": "On alloys and other crystals with few anions or none in our tests, it missed measured formation enthalpies by 0.05 eV per atom and volumes by 1.5% on average. Its competing phases and elements may have used any of our builds. Put on one zero, their energies agreed within 0.13 meV per atom in nine of ten, but about one magnetic run in fifty ended in another state."}, "notes": ["A learned potential took the relaxation's first steps, and DFT finished it. No distortion of lower symmetry was looked for, except any that an order of spins or orbitals brings, so the crystal may be unstable against one.", "The values with spin–orbit coupling rest on a further run, with no atom moved. All the others leave it out.", "The hull is built from a list of measured and predicted phases of these elements, in the same method. Most of those were relaxed by a learned potential and then loosely by DFT, which in a few left the potential's cell as it was.", "In our tests the cohesive energies of 22 transition metals missed by 0.4 eV per atom on average, and a compound carries its elements' errors in proportion.", "The states at the Fermi level are averaged over about 0.1 eV.", "The formation energy is relative to hcp Hf, fcc Ir and diamond Ge.", "Our list of phases has no other structure of this formula, so none was compared."], "values": {"formation_energy_eV_per_atom": -0.777, "energy_above_hull_meV_per_atom": 37, "cohesive_energy_eV_per_atom": 6.3, "band_gap_eV": 0.0, "states_at_fermi_level_per_eV_per_atom": 0.5, "unenhanced_sommerfeld_coefficient_mJ_per_K2_per_mol_of_atoms": 1.18, "density_g_per_cm3": 13.5, "volume_Å3_per_atom": 17.08, "magnetic_order": "none", "formation_energy_with_spin_orbit_eV_per_atom": -0.77, "band_gap_with_spin_orbit_eV": 0.0, "states_at_fermi_level_with_spin_orbit_per_eV_per_atom": 0.53, "dimensions_of_bonding": 3, "is_polar": false, "nearest_neighbours_Å": {"Ir–Ge": 2.47, "Hf–Ge": 2.73}, "neighbours": {"Hf": "6 Ge (2 at 2.73 and 4 at 2.87 Å), 5 Hf (1 at 3.04 and 4 at 3.35 Å) and 4 Ir at 3.17 Å", "Ir": "4 Ge at 2.47 Å and 8 Hf at 3.17 Å [cuboctahedron]", "Ge": "2 Ir at 2.47 Å, 1 Ge at 2.48 Å and 6 Hf (2 at 2.73 and 4 at 2.87 Å)"}, "lowest_mixture_of_other_formulas": [{"formula": "HfIrGe", "space_group": "Pnma", "share_of_atoms": 0.6, "formation_energy_eV_per_atom": -0.895, "structure_is_from": "the Materials Project"}, {"formula": "Hf5Ge4", "space_group": "Pnma", "share_of_atoms": 0.3, "formation_energy_eV_per_atom": -0.763, "structure_is_from": "the Materials Project"}, {"formula": "HfGe2", "space_group": "Cmcm", "share_of_atoms": 0.1, "formation_energy_eV_per_atom": -0.479, "structure_is_from": "the Materials Project"}], "energy_above_that_mixture_meV_per_atom": 37}, "structure": {"cell": {"a": 6.375, "c": 4.203}, "sites": [["Hf", "4g", 0.1684, 0.6684, 0], ["Ir", "2b", 0, 0, 0.5], ["Ge", "4h", 0.3626, 0.8626, 0.5]], "relaxed_in": "r²SCAN", "before_relaxation": {"source": "a calculated one from the Alexandria database", "space_group": "P4/mbm", "cell": {"a": 6.429, "c": 4.208}, "sites": [["Hf", "4g", 0.168, 0.668, 0], ["Ir", "2b", 0, 0, 0.5], ["Ge", "4h", 0.3622, 0.8622, 0.5]]}}, "notes_on_the_results": {"notes": ["The relaxed crystal is itself among the listed phases, one from Alexandria.", "No lower state came from starting with parallel or opposed spins."]}, "run_times": {"relaxation_and_ground_state": ["The learned potential PET-MAD, first guess at the structure, which DFT may not use (10 atoms): 8 s on 4 vCPUs (AMD EPYC).", "r²SCAN single point, 10 runs: from 11 s (10 atoms, 180 k-points, light settings) to 61 s (20 atoms, 96 k-points, spin-polarised, light settings) on 4 vCPUs (Intel Xeon), summing to 4.3 min.", "r²SCAN single point, 2 runs (20 atoms, spin-polarised, light settings): 10 s (96 k-points) and 21 s (90 k-points) on 16 vCPUs.", "r²SCAN relaxation (10 atoms, 216 k-points, 5 steps): 30 s on 4 vCPUs (Intel Xeon).", "r²SCAN single point with band energies (10 atoms, 250 k-points, bands at 153 k-points): 6 s on 16 vCPUs (AMD EPYC).", "r²SCAN single point with density of states (10 atoms, 175 k-points, 1,400-point k-mesh for the density of states): 6 s on 16 vCPUs (AMD EPYC).", "r²SCAN+SOC single point with density of states (10 atoms, 175 k-points, 1,400-point k-mesh for the density of states): 53 s on 16 vCPUs (Intel Xeon).", "Together these used 46 vCPU-minutes."]}}